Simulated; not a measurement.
{"formula": "Cs2AgF4", "space_group": "I4/mmm", "property": "lattice thermal conductivity", "of": {"temperature_K": 300}, "method": {"name": "the phonons' Boltzmann equation by relaxation times, with three-phonon and isotope scattering but none by electrons or spins, and wave-like tunnelling between branches, on forces from r²SCAN", "program": "The DFT code and phono3py 4.13, with our own scripts for the force constants", "known_error": "In our tests near 300 K, some in PBEsol, crystals that were too anharmonic for this method or had imaginary modes came out at 0.3 to 4 times the measured value."}, "notes": ["The crystal is taken as perfectly ordered, and any mixing of its elements on one kind of site, as in a solid solution, would usually lower the conductivity, and greatly if their masses differ widely.", "An element's sites are numbered in the order in which the structure lists them.", "The supercells' electrons are smeared by 0.2 eV, which weakens any anomaly that comes from the Fermi surface.", "Wavevectors q are in the reciprocal axes of the conventional cell.", "The remaining notes are on the crystal's structure and ground state.", "A real form can lie above another if it is made at high pressure or temperature. DFT can also misrank two forms, as r²SCAN puts rutile above anatase, and hcp Co above bcc.", "Without a U, r²SCAN can turn an insulating oxide or halide with moments into a metal.", "r²SCAN can give a metal moments that are too large, or that the real one lacks, and can choose the wrong order."], "caution": "Some of these results are doubtful; see the notes after them.", "structure": {"cell": {"a": 4.501, "c": 14.425}, "sites": [["Cs", "4e", 0, 0, 0.3564], ["Ag", "2a", 0, 0, 0], ["F", "4c", 0, 0.5, 0], ["F", "4e", 0, 0, 0.1485]], "relaxed_in": "r²SCAN", "starting_structure": "a calculated one from the Materials Project"}, "values": {"conductivity_W_per_m_K": null}, "ground_state": {"method": "r²SCAN", "program": "dft", "energy_above_hull_meV_per_atom": 12, "magnetic_order": "ferromagnetic", "kind_of_order_is_decided_in_this_method": false}, "notes_on_the_results": {"notes": ["The conductivity isn't settled, since the fitted force constants give imaginary phonons, among them one of 282i cm⁻¹ at q = (1/2, 1/2, 0) (in the Brillouin zone of I4/mmm), moving the atoms mostly perpendicular to c, with 100% of its kinetic energy on F (100% on F1), so the crystal is probably unstable at 0 K in this method.", "With the imaginary modes simply left out, phono3py gives 1.4 W/(m K) at 300 K, as a mean over directions, with principal values from 0.90 to 1.7. That is by relaxation times and tunnelling, and without four-phonon scattering. It may be far off, and counts as no value. In our test in DFT, five real crystals with modes of up to 110i cm⁻¹ came out at 0.3 to 1.9 times their measured conductivities.", "The forces are those of the ferromagnetic state that was calculated, at 0 K. Heat that the spins carry is left out, and so is their scattering of phonons. That scattering would lower the lattice's part, above all where the spins are disordered. In r²SCAN the crystal has no gap, or one of under 0.1 eV. Heat that electrons carry, which is most of a good metal's, is left out, and so is their scattering of phonons. In our test, InAs, InSb and black phosphorus, whose calculated gaps are under 0.1 eV, came within 13% of their measured conductivities. Cu, TiC and θ-TaN came within 15% of the lattice's part in published calculations that have that scattering, but W was 4 times as high. Al was about 2 to 3.5 times as high as published even without it. TiN, HfN, TaC and NbC, which were checked for their high values, were 4 to 9 times as high as published lattice parts.", "Its harmonic spectrum, by frozen waves, has a mode of 412i cm⁻¹ at q = (1/2, 1/2, 0), so the crystal may distort at 0 K, and all of this is for the undistorted structure. r²SCAN can invent an imaginary mode in a magnetic metal: in our test it gave a stable ferromagnet (hcp Co) a large one, in two programs. In those waves only one wavevector has an imaginary mode, as in that test, so it may well be invented, and the same error may be in the other modes.", "The remaining notes are on the crystal's structure and ground state.", "The crystal lies 12 meV per atom above another structure of this formula, one from the Materials Project in space group Cmce.", "The magnetic order is undecided, since the lowest states are too close to rank with confidence.", "The Ag ions lie on a symmetry axis and, by a rough count from the net moment, may have their d level partly filled, and no run started from a Jahn–Teller distortion that alternates from ion to ion. So r²SCAN could have missed a gap that needs such a distortion, or an order of the orbitals or charges."]}, "run_times": {"this_property": ["Drawing of randomly displaced supercells: 1 s on 4 vCPUs (AMD EPYC).", "r²SCAN single point, 102 runs (spin-polarised): from 14 s (21 atoms, 48 k-points) to 81 s (35 atoms, 80 k-points) on 16 vCPUs, summing to 54 min.", "phono3py, harmonic phonons, after a fit of force constants to given forces (7 atoms, 1,690 q-points): 11 s on 16 vCPUs (AMD EPYC).", "phono3py, phonon Boltzmann transport by relaxation times with three-phonon scattering, after a fit of force constants to given forces (7 atoms, 1,690 q-points): 2.4 min on 16 vCPUs (AMD EPYC).", "Together these used 15 vCPU-hours."]}}